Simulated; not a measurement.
{"series": "Ru(C6H6)(chd)* → Ru(chd)* + C6H6* (chd is 1,3-cyclohexadiene, C6H8) (C6H6 is benzene, C6H6), on the clean faces of conductors", "what_changes": "the face", "about": "These values are gathered from the members' own records, and the series may have further members that aren't given here. A pair of members is compared in the methods that have both. The methods disagree on it if two put it in opposite orders, each by more than any stated margin, and it's otherwise too close to tell if one is within that margin. Signs are counted likewise. A percentage is null where the mean size is within the margin. Agreement between methods doesn't show that they're right.", "quantities": [{"quantity": "the reaction's energy, in eV", "methods_and_checks": ["Plane-wave PAW DFT. rev-vdW-DF2 made the structures and vibrations, from starts that learned potentials proposed, and r²SCAN+rVV10, optB88-vdW and RPBE are single points on those structures. optB88-vdW is close kin to rev-vdW-DF2, so their agreement shows little, and RPBE has no dispersion, so it binds large fragments too weakly. A star marks what is adsorbed. Each fragment is alone in its cell on a clean face, where a film that grows is crowded and rough. Energies are electronic, with no zero-point energy unless they say so. Against 9 binding energies of H, O and small molecules on Ru, Rh and Ir, derived from measurements, the mean absolute error was 0.33 eV (29% of the mean size) in rev-vdW-DF2, 0.49 (43%) in r²SCAN+rVV10, 0.33 (29%) in optB88-vdW and 0.29 (25%) in RPBE. In rev-vdW-DF2, all of them were too strong. RPBE's error is mostly that of NH₃ and two alkanes, which it binds too weakly or not at all. In rev-vdW-DF2, 7 differences between them of over 0.2 eV (0.61 on average) were 25% off, and 100% had the right sign. So rev-vdW-DF2 missed our pass mark (0.2 eV and 25%, with differences under 50% off and 85% right in sign). Trends between faces are barely tested. No measured case had a halogen, a precursor or a large ligand, or was on Mo or a compound. In all 26 whole reactions that were checked against tabulated enthalpies (of metal halides, carbonyls and RuO₄), all four methods put the way from the gaseous precursor to the film too far uphill, by a mean 1.6 to 1.9 eV a molecule (47% to 57% of the mean size). Their spread doesn't show this error, and how it's shared among the steps is unknown."], "members": [{"member": "CsCl-type RuSi(110)", "note": "Ru(C6H6)(chd)* is taken as it lands from the gas, with no full bond from its Ru to the slab. A form with one may be much lower, and may be the one in which it lands on another face.", "rev-vdW-DF2": -1.46, "r²SCAN+rVV10": -1.55, "optB88-vdW": -1.42, "RPBE": -0.73}, {"member": "Ru(0001)", "note": "Ru(C6H6)(chd)* is taken as it lands from the gas, with no full bond from its Ru to the slab. A form with one may be much lower, and may be the one in which it lands on another face.", "rev-vdW-DF2": -2.52, "r²SCAN+rVV10": -2.71, "optB88-vdW": -2.51, "RPBE": -1.95}, {"member": "Ru(10-11)", "note": "Ru(C6H6)(chd)* is taken as it lands from the gas, with no full bond from its Ru to the slab. A form with one may be much lower, and may be the one in which it lands on another face. Ru(chd)* has a ring that lies on the slab, and holds its Ru by only one carbon, so it's well on the way to splitting.", "rev-vdW-DF2": -3.29, "r²SCAN+rVV10": -3.58, "optB88-vdW": -3.18, "RPBE": -2.12}, {"member": "Ru(10-15)", "note": "Ru(C6H6)(chd)* has a ring that lies on the slab, and holds its Ru by only one carbon, so it's well on the way to splitting.", "rev-vdW-DF2": -1.95, "r²SCAN+rVV10": -2.04, "optB88-vdW": -2.05, "RPBE": -2.18}, {"member": "RuAl(100)", "note": "Ru(C6H6)(chd)* is taken as it lands from the gas, with no full bond from its Ru to the slab. A form with one may be much lower, and may be the one in which it lands on another face.", "rev-vdW-DF2": -2.46, "r²SCAN+rVV10": -2.21, "optB88-vdW": -2.53, "RPBE": -1.84}, {"member": "RuAl(110)", "note": "Ru(C6H6)(chd)* is taken as it lands from the gas, with no full bond from its Ru to the slab. A form with one may be much lower, and may be the one in which it lands on another face.", "rev-vdW-DF2": -2.16, "r²SCAN+rVV10": -2.44, "optB88-vdW": -2.08, "RPBE": -1.51}]}, {"quantity": "the barrier, as the rise from the reactants to the highest of them, the top and the products, in eV"}]}